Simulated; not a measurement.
{"material": "Pm-3m NbRh₃(111) on P6/mmm FeSn(0001)", "family": "joints between two conductors", "design": {"substrate": "FeSn", "film": "NbRh3", "fit": 1}, "method": "One abrupt interface between two stoichiometric slabs in vacuum, at 0 K, with the film strained to the substrate. Indices are on the axes of each space group's standard setting. Each crystal was relaxed beforehand in r²SCAN+rVV10 in VASP. The learned potential PET-MAD ranked its faces and endings, and with D3 chose the arrangement, and but for magnetic metals and some other magnets set the film's thinning and inner displacements and each slab's far face, which DFT holds as they are. r²SCAN+rVV10 in our DFT code (PAW, 480 eV, dipole correction) relaxed up to 6 Å on each side of the interface, and the same atoms of each slab alone, for up to three pairs of endings. The values are those of the pair with the highest work of separation less the cost of its two cuts, which is the potential's less what the bare slabs gain in DFT.", "check_against_measurements": {"summary": "The works were compared with published values for 30 pairs. The 6 pairs of solid elements, whose values rest on estimated surface energies, were 0.27 J/m² off (root mean square), but the 24 of a metal on a carbide, nitride or boride, mostly measured as liquid drops and then raised by 28% (the median by which the solid metals' calculated surface energies exceed their liquids' measured surface tensions), were 1.3 J/m² too high on average, and their differences hardly beat predicting none (1.15 against 1.26 J/m²). The work functions of 41 faces, nearly all of elements, were 0.31 eV off, and 0.11 eV too low on average. Works between other compounds, and the distance, are unchecked. About a fifth of the library was added after this comparison: most of its magnets, ordered alloys and semimetals, every crystal of over 24 atoms, and those with Pr, Nd or a noble gas.", "properties": {"work of separation": {"bar": "missed, with an error in a change of 1.18 J/m², against a bar of 0.45 and 1.44 for predicting no change", "least_change_taken_as_resolved": "1.45 J/m²"}, "contact potential": {"bar": "missed, with an error in a change of 0.41 eV, against a bar of 0.30 and 0.82 for predicting no change", "least_change_taken_as_resolved": "0.45 eV"}}}, "warnings": ["r²SCAN often makes a magnetic metal's moments too large, as it may FeSn's.", "Nothing tests how far the two crystals would react in time, or whether this interface could be grown. Other faces, endings or oxygen contents can give very different values."], "substrate": {"formula": "FeSn", "space_group": "P6/mmm", "lattice_lengths_A": [5.29, 5.29, 4.48], "face": "(0001)", "cells_in_the_ending": 1, "outer_planes_before_relaxing": "Fe₃Sn, Sn₂ at 2.2 Å", "on_the_relaxed_bare_face": "each element's outermost atom lies at a depth of 0.0 Å for Sn and 0.4 Å for Fe", "bare_work_function_eV": 4.78}, "film": {"formula": "NbRh3", "space_group": "Pm-3m", "lattice_lengths_A": [3.86, 3.86, 3.86], "face": "(111)", "cells_in_the_ending": 1, "outer_planes_before_relaxing": "NbRh₃, NbRh₃ at 2.2 Å", "on_the_relaxed_bare_face": "each element's outermost atom lies at a depth of 0.0 Å for Rh and 0.1 Å for Nb", "note": "The lattice lengths are the unstrained crystal's, and the bare levels the strained film's.", "bare_work_function_eV": 5.23}, "fit": "1 cell of NbRh₃(111) on 1 of FeSn(0001), with [1-10] along [11-20], in 24.2 Å² and 42 atoms; the film is strained by −3.1% and −3.1% in the plane and +2.0% along its normal", "values": {"work_of_separation_J_per_m2": 4.54, "shortest_distance_across_A": 2.62, "contact_potential_eV": 0.45}, "standard_errors": {}, "definitions": {"work_of_separation_J_per_m2": "The energy to part the interface into two relaxed slabs, with the film still strained.", "shortest_distance_across_A": "The shortest distance between an atom of the substrate and one of the film.", "contact_potential_eV": "The film's work function less the substrate's, on the bare faces that join."}, "search": ["the learned potential PET-MAD, with D3's dispersion, relaxed 32 placings of 3 pairs of endings, and has a work of separation of 5.39 J/m² for this one", "FeSn ends, before relaxing and in one cell of its face, in Fe₃Sn, Sn₂ at 2.2 Å", "NbRh₃ ends, before relaxing and in one cell of its face, in NbRh₃, NbRh₃ at 2.2 Å", "the potential has no spin, and was given Cr in place of Fe", "in the search, magnetic FeSn kept its bulk's structure throughout"], "other_endings": [], "bonding": "shortest distance across 2.62 Å (Rh–Fe, the film's atom first); contacts within 1.17 times their covalent radii and 0.7 Å of both atoms' shortest: Rh–Fe 28.9 per nm² at 2.62–2.75 Å, Nb–Fe 8.3 per nm² at 2.77–2.78 Å, Rh–Sn 8.3 per nm² at 2.82–2.83 Å, Nb–Sn 4.1 per nm² at 3.07 Å", "magnetism": ["bulk FeSn is ferromagnetic, with 2.5 µB on Fe and 2.4 µB for each formula unit, which came lowest from 10 collinear starts in VASP's r²SCAN before it was relaxed, by 7 meV for each magnetic atom; longer and non-collinear orders weren't tried, and the real crystal's may differ", "in our DFT code's spheres, which differ from VASP's, its magnetic atoms nearest the interface have 2.6 to 2.9 µB on Fe, against 2.8 to 2.9 µB on Fe at the bare face; inside the slab they have 2.6 µB on Fe", "with spins started as in the bulk, the joined cell has 21.7 µB, and its parts 21.7"], "moments_of_the_structures_atoms_bohr_magnetons": [-0.05, -0.05, 2.6, 2.6, 2.6, -0.1, -0.06, -0.06, 2.59, 2.58, 2.59, -0.1, -0.07, -0.06, 2.86, 2.65, 2.64, -0.07, -0.0, -0.01, -0.01, -0.01, 0.0, -0.0, 0.0, -0.0, 0.0, -0.0, -0.01, -0.0, 0.0, -0.02, -0.02, -0.02, -0.03, -0.02, -0.01, -0.01, -0.16, 0.15, 0.11, 0.11], "structure": {"cell_A": [[5.29, 0.0, 0.0], [-2.645, 4.581, 0.0], [0.0, 0.0, 38.4]], "symbols": "Sn Sn Fe Fe Fe Sn Sn Sn Fe Fe Fe Sn Sn Sn Fe Fe Fe Sn Nb Rh Rh Rh Nb Rh Rh Rh Nb Rh Rh Rh Nb Rh Rh Rh Nb Rh Rh Rh Nb Rh Rh Rh", "substrate_atoms": 18, "positions_from_the_learned_potential_A": [[-0.0, 3.05, 6.82], [2.64, 1.53, 6.82], [-1.32, 2.29, 9.06], [2.64, -0.0, 9.06], [1.32, 2.29, 9.06], [0.0, 0.0, 9.06], [-0.0, 3.05, 11.3], [2.64, 1.53, 11.3], [-1.32, 2.29, 13.54], [2.64, -0.0, 13.54], [1.32, 2.29, 13.54], [0.0, 0.0, 13.54], [-0.0, 3.05, 15.78], [2.64, 1.53, 15.78], [-1.32, 2.29, 18.02], [2.64, -0.0, 18.02], [1.32, 2.29, 18.02], [0.0, 0.0, 18.02], [1.27, 0.74, 31.48], [-0.06, 3.02, 31.58], [2.6, 3.03, 31.58], [3.91, 0.75, 31.57], [3.91, 2.27, 29.43], [2.59, 4.56, 29.31], [-0.05, 4.55, 29.31], [1.27, 2.27, 29.31], [1.27, 3.79, 27.07], [2.59, 1.5, 27.07], [-0.05, 1.5, 27.07], [-1.38, 3.79, 27.07], [1.26, 0.74, 24.87], [-0.06, 3.03, 24.81], [2.59, 3.03, 24.82], [3.91, 0.74, 24.82], [3.92, 2.27, 22.5], [2.6, 4.56, 22.57], [-0.06, 4.57, 22.57], [1.28, 2.26, 22.57], [1.23, 3.77, 20.43], [2.59, 1.5, 20.18], [-0.05, 1.51, 20.26], [-1.37, 3.79, 20.26]], "relaxed_positions_A": [[0.0, 3.05, 6.82], [2.64, 1.53, 6.82], [-1.32, 2.29, 9.06], [2.64, 0.0, 9.06], [1.32, 2.29, 9.06], [0.0, 0.0, 9.06], [0.0, 3.05, 11.3], [2.64, 1.53, 11.3], [-1.32, 2.29, 13.54], [2.64, 0.0, 13.54], [1.32, 2.29, 13.54], [0.0, 0.0, 13.54], [-0.0, 3.05, 15.79], [2.65, 1.53, 15.8], [-1.31, 2.3, 18.11], [2.69, -0.04, 18.04], [1.31, 2.35, 18.03], [0.05, 0.03, 17.84], [1.26, 0.73, 31.49], [-0.07, 3.02, 31.58], [2.59, 3.02, 31.58], [3.9, 0.75, 31.58], [3.9, 2.26, 29.43], [2.58, 4.55, 29.32], [-0.06, 4.55, 29.32], [1.26, 2.26, 29.32], [1.26, 3.79, 27.07], [2.58, 1.5, 27.07], [-0.07, 1.5, 27.07], [-1.39, 3.79, 27.07], [1.26, 0.73, 24.87], [-0.07, 3.02, 24.81], [2.58, 3.02, 24.81], [3.9, 0.74, 24.82], [3.9, 2.26, 22.43], [2.59, 4.55, 22.58], [-0.06, 4.56, 22.57], [1.26, 2.25, 22.57], [1.25, 3.77, 20.42], [2.56, 1.48, 20.23], [-0.05, 1.49, 20.26], [-1.38, 3.8, 20.26]], "largest_force_eV_per_A": 0.062}, "notes_on_the_results": {"warnings": ["Real FeSn is an antiferromagnet, whose ferromagnetic layers alternate in direction."]}, "run_times": ["structure search with the learned potential PET-MAD and D3 (42 atoms): 91 s on 16 vCPUs (Intel Xeon).", "r²SCAN+rVV10 relaxation of a slab in our DFT code, 3 runs (18 to 42 atoms): 40 to 273 s each on 16 vCPUs (AMD EPYC).", "r²SCAN+rVV10 single point of a slab in our DFT code, 3 runs (18 to 42 atoms): 46 to 311 s each on 16 vCPUs (AMD EPYC)."]}